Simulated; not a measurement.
{"formula": "RbBe2P3O10", "space_group": "C2/c", "property": "band gap under pressure", "method": {"name": "r²SCAN, from cells of slightly less and more volume with the shape and atoms relaxed, at 0 K", "program": "dft", "known_error": "In our tests of r²SCAN on nine mostly stiff crystals without moments, the gap's dE/d ln V was on average 1.0 eV from the measured one and its dE/dP 7 meV per GPa, though a soft crystal's error per GPa can be many times that."}, "notes": ["The remaining notes are on the crystal's structure and ground state.", "The gap in r²SCAN is typically 20 to 30% too narrow, by our tests."], "structure": {"cell": {"a": 12.213, "b": 8.715, "c": 8.956, "beta": 117.4}, "sites": [["Rb", "4e", 0, 0.2001, 0.25], ["Be", "8f", 0.2438, 0.0438, 0.0623], ["P", "4e", 0, 0.6188, 0.25], ["P", "8f", 0.1828, 0.1849, 0.7467], ["O", "8f", 0.0486, 0.2709, 0.6523], ["O", "8f", 0.106, 0.4727, 0.8763], ["O", "8f", 0.1707, 0.0675, 0.8625], ["O", "8f", 0.1955, 0.115, 0.6018], ["O", "8f", 0.2246, 0.1893, 0.1629]], "relaxed_in": "r²SCAN", "starting_structure": "a measured one from the Crystallography Open Database"}, "values": {"gap_slope_with_pressure_meV_per_GPa": 58.3, "gap_slope_with_log_volume_eV": -2.42, "least_direct_gap_slope_with_log_volume_eV": -2.16, "hydrostatic_bulk_modulus_GPa": 41.6}, "ground_state": {"method": "r²SCAN", "program": "dft", "energy_above_hull_meV_per_atom": 0, "band_gap_eV": 6.43, "magnetic_order": "none"}, "notes_on_the_results": {"notes": ["With 2% less and more volume (steps of 0.02 in ln V), and the shape and atoms relaxed, the pressure changes by +0.90 and −0.76 GPa, which is a bulk modulus of 41.6 GPa. Each 1% of volume changes a by 0.18%, b by 0.31% and c by 0.41%, and the angles too.", "The r²SCAN gap changes by +49 meV when squeezed and by −48 meV when stretched, so dE/d ln V is −2.42 eV and dE/dP is 58.3 meV per GPa.", "The least direct gap changes by +44 meV when squeezed and by −43 meV when stretched, so its dE/d ln V is −2.16 eV and its dE/dP is 52.0 meV per GPa."]}, "run_times": {"this_property": ["r²SCAN relaxation in a fixed cell, 9 runs (32 atoms, 100 k-points): from 18 s (2 steps) to 46 s (6 steps) on 16 vCPUs (AMD EPYC), summing to 5.0 min.", "r²SCAN single point with band energies, 3 runs (32 atoms, 3×3×3 k-mesh, bands at 36 k-points): 11 to 12 s each on 16 vCPUs (AMD EPYC), summing to 34 s.", "Together these used 89 vCPU-minutes."]}}